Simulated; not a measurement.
{"step": "SiI3* → SiI2* + I*", "face": "Mo₃Si(110)", "about": "Part of a network of reactions for the thermal atomic layer deposition of Mo3Si on itself. The slab was cut from the crystal at rev-vdW-DF2's lattice (a = 4.891 Å), and is 6.7 Å thick, with its lowest 44% of atoms held and Si outermost. In rev-vdW-DF2 it had the lowest surface energy of 15 endings of 5 low-index faces that aren't polar, each in its smallest cell, at chemical potentials midway between those of the film's equilibria with its two neighbouring solids. In rev-vdW-DF2's tests of this slab with Cl, CO and an adatom, a finer k-mesh than the energies' moved an energy of adsorption by up to 0.008 eV (0.5%), a wider cell (where the site was the same) by 0.005 eV (0.3%), and more held layers by 0.05 eV (3.1%), where the percentages are of those energies' mean size.", "method": "Plane-wave PAW DFT in our DFT code. rev-vdW-DF2 made the structures and vibrations, from starts that learned potentials proposed, and r²SCAN+rVV10, optB88-vdW and RPBE are single points on those structures. optB88-vdW is close kin to rev-vdW-DF2, so their agreement shows little, and RPBE has no dispersion, so it binds large fragments too weakly. A star marks what is adsorbed. Each fragment is alone in its cell on a clean face, where a film that grows is crowded and rough. Energies are electronic, with no zero-point energy unless they say so. The slab is Mo48Si24, with its lowest 32 atoms held, in a cell of 1.35 nm² by 22.5 Å, with a dipole correction. Its k-mesh is 2×2 shifted for structures and 3×3 shifted for energies, which are extrapolated from a Gaussian smearing of 0.2 eV. Each energy had a search for lower electronic states. rev-vdW-DF2's also tested for a magnet, and the other methods have spin only where it found one. Wavenumbers are with the slab held still, so by the reduced mass the stretch of a bond to one of its atoms is too low, by up to about half where that atom is much the lighter. Reactants and products are each at their lowest found, and apart, from runs that aren't among those timed here. Atoms count as bonded within 1.22 times the sum of their covalent radii plus 0.1 Å, and hollows of different stacking aren't told apart.", "search": "The learned potential PET-MAD began 18 scans and 40 guesses with the bonds half made, and refined the lowest, which it also tried at 24 other places. Another learned potential climbed from 32 copies of the lowest tops. DFT tried 2 of the lowest paths, and a lower one may exist. Moves between sites and conformers are taken to be faster than the step. One calculator jumped between all these structures, which is the likely cause of any warning on its trajectory's energy.", "known_errors": ["Against 15 barriers of small molecules on Ru, Rh, Ir and NiAl, derived from measurements (three are those of functionals that match molecular beams, one of them RPBE), the mean absolute error was 0.41 eV (46% of the mean size) in rev-vdW-DF2, 0.50 (55%) in r²SCAN+rVV10, 0.35 (39%) in optB88-vdW and 0.16 (18%) in RPBE. On average rev-vdW-DF2 put the 7 from the gas 0.56 eV (77%) too low, the 5 splittings on the surface 0.29 eV (31%) too low and the 3 recombinations 0.28 eV (22%) too high. In rev-vdW-DF2, 29 differences between them of over 0.2 eV (0.87 on average) were 58% off, and 86% had the right sign. So rev-vdW-DF2 missed our pass mark (0.2 eV and 25%, with differences under 50% off and 85% right in sign). RPBE met it. Trends between faces are barely tested. No measured case had a halogen, a precursor or a large ligand, or was on Mo or a silicide.", "A random 162 steps were searched again on PET-MAD alone, about three times as hard and from another seed. In rev-vdW-DF2 its top was over 0.1 eV lower (about 14% of a typical barrier) in 24, and that much higher in 11. Only 10 of the lower ones were converged saddles that lead to the products, and those were at most 0.5 eV lower.", "As a test of the program alone, VASP made r²SCAN+rVV10 single points on the same structures for 1099 steps of smaller fragments without spin. Its barriers differed from our DFT code's by a mean 0.004 eV (0.6% of their mean size), and by at most 0.03."], "outcome": "The top is a saddle that was converged on DFT's forces, with a negative curvature along its mode. DFT relaxations from its two sides gave the structures before and after it. Those could stop at 0.05 eV/Å, so either may be a shelf and no true minimum.", "top_above_the_reactants_eV": {"rev-vdW-DF2": 0.16, "r²SCAN+rVV10": 0.18, "optB88-vdW": 0.17, "RPBE": 0.18, "range": "0.02 eV, 12% of their mean size (0.02 eV without RPBE)"}, "reaction_energy_eV": {"rev-vdW-DF2": -0.14, "r²SCAN+rVV10": -0.03, "optB88-vdW": -0.1, "RPBE": 0.05, "range": "0.19 eV, of values near zero (0.11 eV without RPBE)", "signs": "differ, but only by RPBE's"}, "rates": {"about": "By transition-state theory, at kT/h over the highest in free energy of the top and the two sides, with no tunnelling, diffusion or count of equivalent paths. Where two fragments meet, a constant is per site, and is to be multiplied by both coverages. The adsorbate's atoms vibrate harmonically on a rigid slab, with imaginary modes and those under 50 cm⁻¹ raised to that, which understates the entropy of what is loosely bound.", "°C": [200, 300, 400], "forward": {"rev-vdW-DF2_zero_point_change_to_the_top_eV": -0.01, "rev-vdW-DF2_prefactor_over_the_top_at_300_°C_per_s": "4.3e+12", "log10_rate_constant_per_s": {"rev-vdW-DF2": [11.0, 11.3, 11.5], "r²SCAN+rVV10": [10.8, 11.2, 11.4], "optB88-vdW": [10.9, 11.3, 11.5], "RPBE": [10.8, 11.1, 11.3], "range": [0.2, 0.2, 0.2], "range_without_RPBE": [0.2, 0.1, 0.1]}}, "backward": {"rev-vdW-DF2_zero_point_change_to_the_top_eV": 0.0, "rev-vdW-DF2_prefactor_over_the_top_at_300_°C_per_s": "1.7e+12", "log10_rate_constant_per_s": {"rev-vdW-DF2": [9.0, 9.5, 9.9], "r²SCAN+rVV10": [9.9, 10.3, 10.6], "optB88-vdW": [9.3, 9.8, 10.2], "RPBE": [10.8, 11.0, 11.2], "range": [1.8, 1.5, 1.3], "range_without_RPBE": [0.9, 0.8, 0.7]}}}, "in_rev-vdW-DF2": {"apart": {"SiI3*": "Si to 1 Mo; I to 1 Mo (×2)", "I*": "I to 1 Mo and 1 Si", "SiI2*": "I to 1 Mo (×2); Si to 1 Mo and 1 Si"}, "along_the_path": {"before": {"eV_against_the_top_on_the_structures_mesh": -0.16, "parting_Si2–I4_Å": 2.68, "bonded": "Si to 1 Mo; I to 1 Mo (×2)"}, "top": {"eV_against_the_top_on_the_structures_mesh": 0.0, "parting_Si2–I4_Å": 3.35, "bonded": "Si to 1 Mo and 1 Si; I to 1 Mo; I to 1 Mo and 1 Si"}, "after": {"eV_against_the_top_on_the_structures_mesh": -0.06, "parting_Si2–I4_Å": 3.84, "bonded": "Si to 1 Mo and 1 Si; I to 1 Mo; I to 1 Mo and 1 Si"}}, "at_the_top": {"bonds_to_the_slab_Å": {"Si2–Mo(s)": [2.43], "Si2–Si(s)": [2.71], "I3–Mo(s)": [2.95], "I4–Mo(s)": [2.9], "I4–Si(s)": [3.07]}, "own_bonds_Å": {"I1–Si2": 2.48, "Si2–I3": 2.6}, "bader_charge_e": -0.45, "bader_charges_e": {"I1": -0.42, "Si2": 0.7, "I3": -0.35, "I4": -0.38}, "work_function_eV": {"clean": 4.7, "with_it": 4.86}, "d_band_centre_of_the_bonded_atoms_when_clean_eV": -0.28, "largest_move_of_a_slab_atom_Å": 0.15, "wavenumbers_cm-1": "68i 21 27 30 50 63 66 86 103 113 288 388", "structure_Å": "I1 0.00 0.00 3.70; Si2 -0.95 -1.28 1.79; I3 -3.39 -1.82 2.48; I4 -0.10 -4.48 2.35; Mo(s) -0.30 -1.46 -0.54; Si(s) -1.90 0.53 0.02; Mo(s) -3.45 -1.70 -0.47; Mo(s) 0.53 -4.51 -0.49; Si(s) -1.82 -3.64 -0.06"}}, "run_times": ["a search for a fragment's poses with the learned potential PET-MAD (76 atoms): 487 s on 16 vCPUs (AMD EPYC).", "a search for a step's saddles with the learned potential PET-MAD (76 atoms): 847 s on 16 vCPUs (AMD EPYC).", "rev-vdW-DF2 search for a saddle and its ends in our DFT code, with the learned potential PET-MAD choosing the steps, 2 runs (76 atoms): 320 to 348 s each on 16 vCPUs (AMD EPYC).", "rev-vdW-DF2 relaxation of a slab in our DFT code (72 atoms): 31 s on 16 vCPUs (AMD EPYC).", "rev-vdW-DF2 single point on a slab in our DFT code, with a search for lower electronic states, 3 runs (72 to 76 atoms): 19 to 345 s each on 16 vCPUs (AMD EPYC).", "r²SCAN+rVV10 single point on a slab in our DFT code, with a search for lower electronic states, 2 runs (72 to 76 atoms): 95 to 198 s each on 16 vCPUs (AMD EPYC, Intel Xeon).", "optB88-vdW single point on a slab in our DFT code, with a search for lower electronic states, 2 runs (72 to 76 atoms): 30 to 72 s each on 16 vCPUs (AMD EPYC).", "RPBE single point on a slab in our DFT code, with a search for lower electronic states, 2 runs (72 to 76 atoms): 36 to 39 s each on 16 vCPUs (AMD EPYC).", "searches for saddles and their ends with a learned potential, and not DFT (76 atoms): 14 s on one shared H100.", "rev-vdW-DF2 force constants of an adsorbate by finite differences in our DFT code (76 atoms): 387 s on 16 vCPUs (AMD EPYC)."]}